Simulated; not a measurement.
{"formula": "Pr2Mn2O3Se2", "space_group": "I4/mmm", "property": "dielectric response", "method": {"name": "r²SCAN finite displacements for the vibrations and the Born charges, by forces and Berry phases, and HSE06 perturbation theory for the electronic permittivity, at 0 K, in its magnetic order", "program": "our DFT code", "known_error": "In our tests of this method on magnetic insulators in which HSE06 gave a value, most of them with a U, the electronic permittivity was typically 5% from the measured one (12 crystals, whose mean errors reached 10%), and the static one typically 7% (15, many measured at room temperature, whose mean errors reached 21%), but no tested crystal had 4f in the core."}, "notes": ["The indices and the reflectance, at normal incidence, hold well below the gap and above the vibrations, and the polarisability is by Clausius and Mossotti's relation. A single permittivity is a mean over directions, and the single index and the reflectance follow from the mean electronic permittivity. The principal indices are listed lowest first, and the birefringence is their spread.", "Tensors have x along a and y in the plane of a and b, and a Born tensor is that of the atom at its site's listed position, with a row for each direction of the field. An element's sites are numbered in the structure's order.", "The listed frequencies are harmonic, at Γ and transverse, with each degenerate set given once. Stability away from Γ wasn't calculated.", "The remaining notes are on the crystal's structure and ground state.", "Pr is calculated as trivalent, with its 4f electrons held in the core, so their moment and levels are left out. Its PAW file is pslibrary's, regenerated with an added f projector that was set by agreement with VASP.", "Pr's filled 4f level can really lie above the anions' bands, and narrow the gap greatly.", "r²SCAN can choose the wrong magnetic order, or give one to a crystal that really has none."], "caution": "Some of these results are doubtful; see the notes after them.", "structure": {"cell": {"a": 4.085, "c": 19.135}, "sites": [["Pr", "4e", 0, 0, 0.1874], ["Mn", "4c", 0, 0.5, 0], ["O", "2a", 0, 0, 0], ["O", "4d", 0, 0.5, 0.25], ["Se", "4e", 0, 0, 0.4001]], "relaxed_in": "r²SCAN", "starting_structure": "a calculated one from the Materials Project"}, "values": {"static_permittivity": 24.5, "electronic_permittivity": 5.95, "ionic_permittivity": 18.6, "refractive_index": 2.44, "principal_refractive_indices": [2.362, 2.475, 2.475], "birefringence": 0.113, "reflectance_below_the_gap": 0.175, "electronic_polarisability_Å3_per_formula_unit": 23.7, "static_permittivity_tensor": [[23.8, 0, 0], [0, 23.8, 0], [0, 0, 25.9]], "electronic_permittivity_tensor": [[6.13, 0, 0], [0, 6.13, 0], [0, 0, 5.58]], "born_charges_e": [{"site": "Pr", "mean": 4.42, "tensor": [[4.45, 0, 0], [0, 4.45, 0], [0, 0, 4.36]]}, {"site": "Mn", "mean": 2.63, "tensor": [[3.02, 0, 0], [0, 3.03, 0], [0, 0, 1.84]]}, {"site": "O1", "mean": -2.81, "tensor": [[-3.53, 0, 0], [0, -3.53, 0], [0, 0, -1.38]]}, {"site": "O2", "mean": -3.12, "tensor": [[-3.06, 0, 0], [0, -3.06, 0], [0, 0, -3.23]]}, {"site": "Se", "mean": -2.53, "tensor": [[-2.65, 0, 0], [0, -2.65, 0], [0, 0, -2.28]]}], "infrared_active_frequencies_cm-1": [61, 61, 111, 157, 177, 228, 342, 460, 470], "permittivity_that_each_adds": [4.25, 0.09, 8.3, 1.26, 0.16, 0.72, 2.47, 0.79, 0.52], "other_optical_frequencies_cm-1": [56, 103, 126, 161, 194, 350, 469], "highest_polar_longitudinal_frequency_cm-1": 544}, "ground_state": {"method": "r²SCAN", "program": "our DFT code", "energy_above_hull_meV_per_atom": 0, "magnetic_order_without_4f_moments": "antiferromagnetic"}, "notes_on_the_results": {"notes": ["Perturbation theory here doesn't take r²SCAN with spin, so the electronic permittivity is HSE06's, on the same structure. The field's k-mesh was a little too coarse. So HSE06's response is corrected by half of the change that PBEsol+U shows from that mesh to a converged one, since HSE06's electronic permittivity changed by about that share in our tests. Uncorrected, the mean electronic permittivity is 5.79.", "Of the 18.6 that the ions add to the mean permittivity, 8.30 comes from the vibration at 111 cm⁻¹ (kinetic energy 62% Se and 32% Mn), 4.25 from that at 61 cm⁻¹ (42% Pr, 23% O, 19% Se and 16% Mn) and 2.47 from that at 342 cm⁻¹ (91% O). The polar vibrations' mean frequency, weighted by what each adds and taken over inverse squares, is 97 cm⁻¹.", "The lowest optical vibration's kinetic energy is 100% Mn, and the highest one's 89% O.", "Where the gap without exact exchange is narrow or closed, as it is here, HSE06's electronic permittivity can be far off.", "The structure's symmetry forbids piezoelectricity.", "For comparison, the crystal was relaxed again and calculated wholly in PBEsol, with a U of 3.9 eV on Mn. Its volume there is 1.3% smaller. Its gap on the k-mesh is then 2.04 eV. That gives a mean electronic permittivity of 6.88 and no firm static one, with the lowest vibration at 27 cm⁻¹. That relaxation, and any run in PBEsol with phonons or Berry phases, count in this record's times, but not in its values.", "The remaining notes are on the crystal's structure and ground state.", "Without a U, the gap in r²SCAN of a compound with moments on an open d shell can be several times too narrow."]}, "run_times": {"this_property": ["Our DFT code, r²SCAN finite-difference Γ-point phonons with their ground state (9 atoms, 100 k-points, spin-polarised): 96 s on 16 vCPUs (AMD EPYC).", "Our DFT code, r²SCAN single point with Berry-phase polarisation, 8 runs (9 atoms, 7×7×7 k-mesh, spin-polarised): 27 to 65 s each on 4 vCPUs, summing to 6.3 min.", "Our DFT code, r²SCAN single point with Berry-phase polarisation, 5 runs (9 atoms, 7×7×7 k-mesh, spin-polarised): 29 to 43 s each on 16 vCPUs (AMD EPYC), summing to 2.8 min.", "Our DFT code, HSE06 single point (9 atoms, 25 k-points, spin-polarised): 56 s on 16 vCPUs (AMD EPYC).", "Our DFT code, HSE06 DFPT permittivity and Born charges with their ground state (9 atoms, 25 k-points, spin-polarised): 11 min on 16 vCPUs (AMD EPYC).", "Our DFT code, PBEsol+U single point, 3 runs (9 atoms, spin-polarised): from 5 s (64 k-points) to 32 s (243 k-points) on 4 vCPUs, summing to 59 s.", "Our DFT code, PBEsol+U single point with band energies, 2 runs (9 atoms, 243 k-points, bands at 94 k-points, spin-polarised): 9 to 12 s each on 16 vCPUs (AMD EPYC).", "Our DFT code, PBEsol+U single point with band energies, 4 runs (9 atoms, 243 k-points, spin-polarised): from 27 s (bands at 30 k-points) to 35 s (bands at 34 k-points) on 4 vCPUs, summing to 2.0 min.", "Our DFT code, PBEsol+U DFPT permittivity and Born charges with their ground state (9 atoms, 25 k-points, spin-polarised): 1.9 min on 4 vCPUs (Intel Xeon).", "Our DFT code, PBEsol+U DFPT permittivity and Born charges with their ground state (9 atoms, 100 k-points, 240-point k-mesh for the field's response in a reduced basis, 400-point k-mesh for the sum of the electric susceptibility, spin-polarised): 4.2 min on 16 vCPUs (AMD EPYC).", "Our DFT code, PBEsol+U relaxation (9 atoms, 64 k-points, spin-polarised, 6 steps): 39 s on 4 vCPUs (AMD EPYC).", "Our DFT code, PBEsol+U DFPT Γ-point phonons, permittivity and Born charges with their ground state (9 atoms, 100 k-points, 240-point k-mesh for the field's response in a reduced basis, 400-point k-mesh for the sum of the electric susceptibility, spin-polarised): 5.5 min on 16 vCPUs (AMD EPYC).", "Together these used 7.7 vCPU-hours."]}}